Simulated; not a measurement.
{"formula": "MgMnGa4Se8", "space_group": "C2", "property": "relaxed structure and formation energy", "method": {"name": "r²SCAN+rVV10", "program": "dft"}, "notes": ["A learned potential took the relaxation's first steps, and DFT finished it. No distortion of lower symmetry was looked for, except any that an order of spins or orbitals brings, so the crystal may be unstable against one.", "The hull is built from a list of measured and predicted phases of these elements, in the same method. Most of those were relaxed by a learned potential and then loosely by DFT, which in a few left the potential's cell as it was.", "In our tests the cohesive energies of 22 transition metals missed by 0.4 eV per atom on average, and a compound carries its elements' errors in proportion.", "A label such as Ga1 counts that element's sites, in the structure's order.", "Our list of phases has no other structure of this formula, so none was compared.", "Its gap is called direct or indirect in the zone of the magnetic cell, which is twice as large as the crystal's primitive cell and folds its bands.", "Without a U, the gap in r²SCAN+rVV10 of a compound with moments on an open d shell can be several times too narrow.", "r²SCAN+rVV10 can choose the wrong magnetic order, or give one to a crystal that really has none."], "values": {"formation_energy_eV_per_atom": -0.848, "energy_above_hull_meV_per_atom": 0, "cohesive_energy_eV_per_atom": 3.64, "band_gap_eV": 2.22, "gap_is_direct": true, "least_direct_gap_eV": 2.22, "density_g_per_cm3": 4.72, "volume_Å3_per_atom": 24.85, "magnetic_order": "antiferromagnetic", "kind_of_order_is_decided_in_this_method": true, "net_moment_μB_per_formula_unit": 0.0, "dimensions_of_bonding": 3, "is_polar": true, "nearest_neighbours_Å": {"Ga–Se": 2.41, "Mn–Se": 2.54, "Mg–Se": 2.57}, "neighbours": {"Mg": "4 Se at 2.57 Å [MgSe₄ tetrahedron]", "Mn": "4 Se at 2.54 Å [MnSe₄ tetrahedron]", "Ga1, Ga2 and Ga3": "4 Se at 2.41 to 2.42 Å [GaSe₄ tetrahedron, angles 105 to 118°]", "Se1 and Se3": "2 Ga at 2.41 to 2.42 Å and 1 Mg at 2.57 Å", "Se2 and Se4": "2 Ga at 2.42 Å and 1 Mn at 2.54 Å"}, "shortest_distances_of_other_pairs_Å": {"Ga–Ga": 3.9, "Mn–Ga": 3.9, "Mg–Ga": 3.92}, "lowest_mixture_of_other_formulas": [{"formula": "MgGa2Se4", "space_group": "I-4", "share_of_atoms": 0.5, "formation_energy_eV_per_atom": -0.925, "structure_is_by_analogy": true}, {"formula": "MnGa2Se4", "space_group": "I-4", "share_of_atoms": 0.5, "formation_energy_eV_per_atom": -0.77, "structure_is_from": "the Materials Project"}], "energy_above_that_mixture_meV_per_atom": 0}, "structure": {"cell": {"a": 8.037, "b": 10.772, "c": 8.038, "beta": 90}, "sites": [["Mg", "2a", 0, 0, 0], ["Mn", "2b", 0, 0.499, 0.5], ["Ga", "2a", 0, 0.4986, 0], ["Ga", "2b", 0, 1.0004, 0.5], ["Ga", "4c", 0.2504, 0.7496, 0.2517], ["Se", "4c", 0.0088, 0.1361, 0.2621], ["Se", "4c", 0.0072, 0.6333, 0.7592], ["Se", "4c", 0.2387, 0.3631, 0.0074], ["Se", "4c", 0.2401, 0.8657, 0.5088]], "relaxed_in": "r²SCAN+rVV10", "before_relaxation": {"source": "a guess, made by putting other elements into another crystal's structure, and relaxing or resizing it with learned potentials", "space_group": "C2", "cell": {"a": 8.061, "b": 10.909, "c": 8.063, "beta": 90.04}, "sites": [["Mg", "2a", 0, 0, 0], ["Mn", "2b", 0, 0.498, 0.5], ["Ga", "2a", 0, 0.4981, 0], ["Ga", "2b", 0, 0.9999, 0.5], ["Ga", "4c", 0.2488, 0.749, 0.2515], ["Se", "4c", 0.0056, 0.1346, 0.2624], ["Se", "4c", 0.0067, 0.6316, 0.7595], ["Se", "4c", 0.2388, 0.3636, 0.0057], ["Se", "4c", 0.2393, 0.8661, 0.5065]]}}, "notes_on_the_results": {"notes": ["Through its 4 Se, Mg shares corners with 8 Ga. Through its 4 Se, Mn shares corners with 8 Ga. Through its 4 Se, each Ga shares corners with 2 Mg, 2 Mn and 4 Ga (Ga–Se–Ga 108 to 109°).", "The formation energy is relative to hcp Mg, antiferromagnetic δ-Mn (lower in r²SCAN+rVV10 than its usual form), α-Ga and trigonal Se.", "The relaxed crystal is itself among the listed phases, one built by analogy with a form of ZnMnGa₄Se₈."], "on_the_method": {"known_error": "On compounds with a large volume per atom in our tests, it missed measured formation enthalpies by 0.06 eV per atom and volumes by 1.7% on average. Its competing phases and elements may have used any of our builds. Put on one zero, their energies agreed within 0.13 meV per atom in nine of ten, but about one magnetic run in fifty ended in another state."}}, "run_times": {"relaxation_and_ground_state": ["The learned potential PET-OMat, first guess at the structure, which DFT may not use (14 atoms): 9 s on 4 vCPUs (AMD EPYC).", "r²SCAN+rVV10 single point, 5 runs (14 atoms, spin-polarised): from 24 s (30 k-points, light settings) to 35 s (30 k-points) on 4 vCPUs (AMD EPYC), summing to 2.2 min.", "r²SCAN+rVV10 single point, 7 runs (spin-polarised): from 11 s (28 atoms, 16 k-points, light settings) to 64 s (28 atoms, 64 k-points) on 16 vCPUs (AMD EPYC), summing to 2.5 min.", "r²SCAN+rVV10 relaxation (14 atoms, 30 k-points, spin-polarised, 5 steps): 23 s on 16 vCPUs (AMD EPYC).", "r²SCAN+rVV10 single point with band energies, 3 runs (28 atoms, 64 k-points, spin-polarised): from 1.7 min (bands at 17 k-points) to 3.6 min (bands at 85 k-points) on 16 vCPUs (AMD EPYC), summing to 7.2 min.", "Together these used 2.9 vCPU-hours."]}}